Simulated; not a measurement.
{"property": "capture of carriers at a defect's level", "host": "α-quartz SiO₂", "formula": "SiO2", "space_group": "P3_221", "defect": "As on a site of Si next to C on a site of O", "symbol": "As_Si–C_O", "level": "(-2/-3)", "method": "Every value is calculated by DFT, and not measured, in our plane-wave PAW DFT code. Each is under its method's name: the screened hybrid HSE06; DD-r²SCAN, which is r²SCAN with a share of 1/ε∞ = 0.417 of unscreened exact exchange; the middle-range hybrid HISS; or plain r²SCAN, whose gap is too narrow. The cell has 144 sites, on r²SCAN's lattice, with one mean-value k-point and smooth cutoffs centred on 510 eV (HSE06 and HISS) and 540 eV (DD-r²SCAN and r²SCAN). Each charge's start came from a search of many sites, shapes and spins in r²SCAN and HSE06, on an earlier build. HSE06 relaxed those starts. To find two states that a downhill path joins, one charge's structure is then given the other charge and relaxed. Each method relaxed both states at those spins, and followed each along the line through the minima, with closed shells kept unpolarised. Lower electronic states were searched for at both minima's structures, and not at the other points. The points take a looser SCF tolerance than the default, which moved a test's energy by under 0.2 meV. Where the carrier leaves its orbital on the defect, the difference of the two curves is extended as a straight line. Levels have Kumagai and Oba's correction (Phys. Rev. B 89, 195205), and count from that method's own band edges. The ions beyond the cell are added, as a second vibration that a point charge displaces, to the relaxation energies, Huang–Rhys factors, light, barriers and cross-sections. Cross-sections follow Alkauskas, Yan and Van de Walle (Phys. Rev. B 90, 075202), on each method's anharmonic curves. All take HSE06's electron–phonon coupling with the bands within 26 meV of the edge, uncorrected for the cell's charge, and a point charge's Sommerfeld factor at HSE06's harmonic mean mass. That analysis is by our own code. There is no spin–orbit coupling, dispersion term, vibrational entropy or narrowing of the gap by vibrations.", "lab_check": {"result": "This kind missed most of the marks that were set before it was compared with measurements. Only its levels passed. The figures are HSE06's, mostly for Si, Ge and GaN, and no gate oxide or silicon nitride was checked.", "levels": "Passed in HSE06 and DD-r²SCAN, and missed in the other two. 55 of 57 were found, and missed by 0.13 eV on average (10% of the gap), and by up to 0.67. DD-r²SCAN's missed by 0.13, HISS's by 0.18 and r²SCAN's by 0.28. Differences within a host missed by 0.14 eV, which is 90% of their mean size, though those over 0.2 eV had the right sign in 93% of pairs. The only three in oxides (Ga₂O₃ and ZnO) were all about 0.4 eV too shallow (34 to 71% of their depth). HSE06's gaps of GaN and AlN are 8% too narrow, and the other hybrids' 5 to 16% too wide. Oxides' gaps may be further off.", "relaxation_energies": "Missed. 20 were too large by 0.17 eV on average (53% of the measured mean), as an offset and not a factor, and the other hybrids' were larger still. In GaN about 0.07 eV of that comes from how the measured ones are defined. Changes within a host were good to 28%, and those over 0.1 eV had the right sign in 96% of pairs. Ten phonon energies were 37% too low, largely as they leave out the ions beyond the cell.", "light": "Missed. All 16 energies were too low, by 0.45 eV on average (17%; DD-r²SCAN's missed by 12% and HISS's by 11%) and by up to 1.3 in ZnO, though changes over 0.2 eV within a host all had the right sign. Ten widths in GaN were within 11% on average, but their order was unreliable.", "cross_sections": "Missed badly. 30 of 44 got a value. The 16 that release under three times their relaxation energy were off by a median factor of 10, and by up to 10⁵. The other 14 were off by a median factor of about 6,000, and by up to 10¹⁰ or more, nearly all too low, as were all 7 at attractive centres.", "barriers": "Missed. The cross-sections' own had a value for only 11, which missed by 0.02 eV on average, or as much as their size. Of the 16 classical barriers on the curves, 8 were under 0.1 eV, and the rest were 0.12 to 2.3 eV. So a high barrier or a small cross-section here doesn't show that the real capture is slow."}, "known_error": "A random sample, of 69 levels of 25 defects, was repeated in HSE06 in a cell about twice as large, at one k-point. In gaps over 2 eV the levels moved by 0.3% of the gap on average, the relaxation energies by 1.5% of their mean and the barriers by 5% of theirs. In narrower gaps those were 1.3%, 7% and 27%, the last mostly in a few cases. Cross-sections typically moved under twofold, but at worst by over 10⁵ (in Ge). By the later, fuller set of those repeats, about one in nine distances between the minima, and one in seven Huang–Rhys factors, moved by 10% or more. Searching 26 crossings in all coordinates changed their barriers by about 20% of their mean, and lowered 5 by over 0.1 eV. In a small cell, VASP's HSE06 repeated 172 sums of the two relaxation energies to 0.3% of their mean in the wider gaps, and to 0.5% in the narrower. In one more it ended in another electronic state, and was 55% higher. A barrier that rests on an extended curve is rough. Searching 61 defects again, with three times the random moves, found a lower state at 7 of their 183 stable charges (4%).", "definitions": "Q is the mass-weighted distance along the straight line from the higher charge's minimum (x = 0) to the lower's (x = 1). A charge's relaxation energy is its energy at the other's structure above its own minimum. Its phonon energy is from the cell's curvature along Q about that minimum, and its Huang–Rhys factor counts the phonons in its relaxation. A barrier on the curves is the least classical energy at which the two states meet, with the carrier at its band's edge. Tunnelling or a crossing off the line can make a real activation energy far lower, and a repulsive centre's field adds to it. Marcus's is (released − λ)²/4λ, for the mean relaxation energy λ, where the two are within twofold. A capture is inverted if it releases more than the final charge's relaxation energy. Light's energies are vertical ones, between the level and that band's edge. They're given where they lie in the gap and both charges keep the carrier on the defect, and don't show that it glows. A width is at half height, for a Gaussian. It takes one vibration along the line for all those in the cell, and so is narrower than they would give wherever soft and stiff ones both take part. A cross-section is for direct capture by many phonons alone, into one final structure, and is the coefficient over √(3kT/m), with the density-of-states mass. It leaves out capture through excited or hydrogen-like states, other vibrations, Auger capture and light, so a real one can be far larger. The carrier is taken to be in its band, though many oxides trap holes by themselves. A host's atom between the sites, with an empty site beside it, has sometimes just swung aside by about 1 Å, with its bonds whole. A small v is a vacancy.", "notes_with_values_in_HSE06_unless_they_name_another_method": ["Some of these results are doubtful; see the notes after them."], "band_gap_eV": {"HSE06": 7.82, "DD-r²SCAN": 10.58, "HISS": 8.97, "r²SCAN": 6.61}, "level_above_valence_band_eV": {"HSE06": 7.0, "DD-r²SCAN": 8.98, "HISS": 7.82, "r²SCAN": 6.1}, "distance_between_the_minima_u½Å": {"HSE06": 2.95, "DD-r²SCAN": 3.41, "HISS": 3.27, "r²SCAN": 2.89}, "longest_move_of_an_atom_Å": {"HSE06": 0.27, "DD-r²SCAN": 0.39, "HISS": 0.36, "r²SCAN": 0.27}, "part_of_each_relaxation_energy_from_ions_beyond_the_cell_eV": 0.33, "states": [{"charge": -2, "net_spin_μB": 1, "structure_in_HSE06": "One C lies 0.55 Å from a 2-fold site of O, with 2 Si at 1.78 Å and 1 As at 1.89 Å. One As lies between the sites, with 3 O at 1.77 to 1.92 Å and 1 C at 1.89 Å. A 4-fold site of Si is empty, 3.08 Å from the C and 1.21 Å from the As. Those two atoms are 1.89 Å apart.", "relaxation_energy_eV": {"HSE06": 1.32, "DD-r²SCAN": 1.59, "HISS": 1.5, "r²SCAN": 1.21}, "phonon_energy_meV": {"HSE06": 34, "DD-r²SCAN": 36, "HISS": 36, "r²SCAN": 33}, "Huang_Rhys_factor": {"HSE06": 31.0, "DD-r²SCAN": 38.0, "HISS": 35.0, "r²SCAN": 29.0}}, {"charge": -3, "net_spin_μB": 0, "structure_in_HSE06": "One C lies 0.58 Å from a 2-fold site of O, with 2 Si at 1.75 to 1.76 Å and 1 As at 1.96 Å. One As lies between the sites, with 3 O at 1.85 to 2.19 Å and 1 C at 1.96 Å. A 4-fold site of Si is empty, 3.06 Å from the C and 1.16 Å from the As. Those two atoms are 1.96 Å apart.", "relaxation_energy_eV": {"HSE06": 1.6, "DD-r²SCAN": 1.85, "HISS": 1.8, "r²SCAN": 1.48}, "phonon_energy_meV": {"HSE06": 33, "DD-r²SCAN": 31, "HISS": 32, "r²SCAN": 33}, "Huang_Rhys_factor": {"HSE06": 41.0, "DD-r²SCAN": 52.0, "HISS": 49.0, "r²SCAN": 38.0}}], "electron_capture": {"reaction": "As_Si–C_O(-2) + e⁻ → As_Si–C_O(-3)", "centre": "repulsive", "energy_released_eV": {"HSE06": 0.82, "DD-r²SCAN": 1.6, "HISS": 1.16, "r²SCAN": 0.51}, "barrier_on_the_curves_eV": {"HSE06": 0.09, "DD-r²SCAN": 0.01, "HISS": 0.06}, "Marcus's_barrier_eV": {"HSE06": 0.07, "DD-r²SCAN": 0.0, "HISS": 0.04, "r²SCAN": 0.13}, "absorbed_light_that_frees_the_carrier_eV": {"HSE06": 2.14, "DD-r²SCAN": 3.19, "HISS": 2.66, "r²SCAN": 1.72}, "doubts_on_the_cross_section": "A point charge overstates the repulsion of so heavy or weakly screened a carrier.", "direct_multiphonon_cross_section_at_300_K_cm²": {"HSE06": 1.2e-23, "DD-r²SCAN": 2.6e-22, "HISS": 4.8e-23, "r²SCAN": 1.3e-24}, "its_range_among_the_hybrids_in_decades": 1.3, "in_HSE06": {"coupling_eV_per_u½Å": 0.045, "coupling_taken_at": "As_Si–C_O(-3)", "Sommerfeld_factor_at_300_K": 1.3e-08, "coefficient_at_300_K_cm³_per_s": 2e-16, "cross_section_cm²": {"150 K": "under 1e-24", "450 K": 2.6e-22}, "its_activation_energy_near_300_K_eV": 0.21}}, "hole_capture": {"reaction": "As_Si–C_O(-3) + h⁺ → As_Si–C_O(-2)", "centre": "attractive", "energy_released_eV": {"HSE06": 7.0, "DD-r²SCAN": 8.98, "HISS": 7.82, "r²SCAN": 6.1}, "barrier_rests_on_an_extended_curve_in": "HSE06, DD-r²SCAN, HISS and r²SCAN", "barrier_on_the_curves_eV": {"HSE06": "over 2.5", "DD-r²SCAN": "over 2.5", "HISS": "over 2.5", "r²SCAN": "over 2.5"}, "Marcus's_barrier_eV": {"HSE06": "over 2.5", "DD-r²SCAN": "over 2.5", "HISS": "over 2.5", "r²SCAN": "over 2.5"}, "emitted_light_eV": {"HSE06": 5.68, "DD-r²SCAN": 7.39, "HISS": 6.32, "r²SCAN": 4.89}, "its_width_at_0_K_eV": {"HSE06": 0.58, "DD-r²SCAN": 0.58, "HISS": 0.58, "r²SCAN": 0.57}, "doubts_on_the_cross_section": "In HSE06 the capture releases over three times its relaxation energy, where one vibration gives far too little, and other routes usually take over. An attractive centre often captures much faster through its hydrogen-like states.", "direct_multiphonon_cross_section_at_300_K_cm²": {"HSE06": "under 1e-24", "DD-r²SCAN": "under 1e-24", "HISS": "under 1e-24", "r²SCAN": "under 1e-24"}, "in_HSE06": {"coupling_eV_per_u½Å": 0.011, "coupling_taken_at": "As_Si–C_O(-2)", "Sommerfeld_factor_at_300_K": 190.0}}, "agreement_between_methods": {"the_level_lies": {"in the gap's upper half": "HSE06, DD-r²SCAN, HISS and r²SCAN"}, "the_lower_barrier_on_the_curves_is": {"the electron's": "HSE06, DD-r²SCAN, HISS and r²SCAN"}, "the_electron's_capture_is": {"not inverted": "HSE06, DD-r²SCAN, HISS and r²SCAN"}, "the_hole's_capture_is": {"inverted": "HSE06, DD-r²SCAN, HISS and r²SCAN"}, "range_of_λ_among_the_hybrids_as_percent_of_its_mean": 16}, "atoms_in_HSE06": {"orbital_that_takes_the_carrier": "By Löwdin's projections at x = 0.5 and one k-point, which can make like atoms differ, it has 40% on As1 (mostly s), 16% on O4 (mostly p), 15% on C1 (mostly p) and 13% on O3 (mostly p), and 0% on the half of the atoms that is furthest from the defect.", "bonds_and_near_distances_that_change_most_Å_from_-2_to_-3": ["O4–As1 1.924 → 2.189", "O3–As1 1.873 → 1.970", "O2–As1 1.774 → 1.849", "C1–As1 1.889 → 1.955", "Si3–O4 1.599 → 1.563", "Si3–O5 1.636 → 1.664"], "columns": "atom | place at x = 0, in Å from the defect's middle | move to x = 1, in Å | moments at x = 0 and 1, in μB | Bader charges likewise", "nearest_atoms": ["C1 | -0.27 -1.18 -1.14 | -0.02 0.01 0.03 | 0.10 0.00 | -2.33 -2.46", "As1 | -0.03 0.14 0.20 | -0.10 0.02 0.12 | 0.38 0.00 | 2.01 1.63", "O1 | 0.19 2.02 2.18 | 0.04 -0.02 0.18 | 0.03 0.00 | -1.60 -1.60", "O2 | 1.68 0.60 0.19 | -0.01 -0.03 0.05 | 0.03 0.00 | -1.48 -1.50", "Si1 | 0.28 -2.83 -0.77 | -0.01 0.04 -0.01 | 0.02 0.00 | 3.23 3.21", "Si2 | -1.21 -0.77 -2.59 | -0.01 0.03 0.04 | 0.01 0.00 | 3.23 3.21", "O3 | 0.17 -0.89 1.76 | 0.05 -0.21 0.05 | 0.17 0.00 | -1.45 -1.52", "O4 | -0.70 1.67 -0.75 | 0.01 0.15 -0.23 | 0.18 0.00 | -1.45 -1.55", "Si3 | -2.25 1.44 -1.07 | 0.04 0.07 -0.06 | 0.02 0.00 | 3.32 3.31", "O5 | -3.13 0.89 0.19 | 0.03 0.05 -0.03 | 0.01 0.00 | -1.68 -1.68"]}, "curves_in_HSE06": {"columns": "x | Q in u½Å | the cell's energy in eV above its own minimum, of As_Si–C_O(-2) | of As_Si–C_O(-3). Brackets mark a point that the curve leaves out, as one charge's electrons are changing their state there or before it, and a dash one that wasn't obtained.", "points": ["-1.42 | -4.19 | 2.399 | –", "-1.02 | -3.02 | 1.383 | (4.252)", "-0.68 | -2.00 | 0.608 | (3.314)", "-0.35 | -1.03 | 0.156 | 2.283", "0.00 | 0.00 | 0.000 | 1.268", "0.25 | 0.74 | 0.074 | 0.704", "0.50 | 1.48 | 0.282 | 0.307", "0.75 | 2.21 | 0.598 | 0.075", "1.00 | 2.95 | 0.988 | 0.000", "1.34 | 3.95 | 1.580 | 0.129", "1.74 | 5.13 | (2.377) | 0.582", "2.16 | 6.39 | – | 1.379", "2.63 | 7.77 | – | 2.580"]}, "host_crystal": {"primitive_cell_Å": ["4.9192 0.0000 0.0000", "-2.4596 4.2602 0.0000", "0.0000 0.0000 5.4160"], "supercell_matrix": [[-2, 1, 0], [-2, -3, 0], [2, 1, 2]], "nearest_image_Å": 13, "means_over_directions_in_r²SCAN": {"optical_permittivity": 2.4, "static_permittivity": 4.5, "mean_longitudinal_optical_phonon_meV": 124}, "masses_of_one_band_and_valley_in_HSE06": {"electron": {"density_of_states": 0.49, "harmonic_mean": 0.49}, "hole": {"density_of_states": 4.2, "harmonic_mean": 3.0}}}, "notes_on_the_results": {"notes_with_values_in_HSE06_unless_they_name_another_method": ["In As_Si–C_O(-2), As has left its site.", "As_Si–C_O(-2) is never the lowest charge if another defect of the same atoms counts at -3 (a negative U), by at least 0.63 eV: -1 and -3 are equal at 6.95 eV from the valence band's edge.", "This As_Si–C_O(-3) lies 0.69 eV above the lowest that was found at that charge, which is no longer the defect as it's named. The level between the two charges' lowest states is at 6.31 eV from the valence band's edge.", "In As_Si–C_O(-3), As has left its site.", "In the search for starts this pair at -2 and -3 lay above its separated parts at every Fermi level, so there it isn't bound, and would last only while they can't move.", "In HSE06, DD-r²SCAN, HISS and r²SCAN the charge correction of As_Si–C_O(-3) is large or fits poorly, so the level is less sure.", "In DD-r²SCAN and HISS the carrier moves to other atoms on the way to the valence band, and the curves follow it. Its first orbital might give a lower barrier.", "A level that involves a strongly relaxed state can depend on the cell. "]}, "run_times": ["HSE06 relaxation and search for lower electronic states in our DFT code, 4 runs (144 atoms): 23 to 35 s each on one H100.", "HSE06 in our DFT code: both charges' relaxations, the points of both curves, and the searches for lower electronic states (144 atoms): 116 s on one H100.", "HSE06 relaxation of the perfect supercell, and band edges in the primitive cell, in our DFT code (144 atoms): 15 s on one H200.", "HSE06 electron–phonon couplings with the band edges in our DFT code (144 atoms): 105 s on one H100.", "DD-r²SCAN in our DFT code: both charges' relaxations, the points of both curves, and the searches for lower electronic states (144 atoms): 187 s on one H100.", "DD-r²SCAN relaxation of the perfect supercell, and band edges in the primitive cell, in our DFT code (144 atoms): 14 s on one H200.", "HISS in our DFT code: both charges' relaxations, the points of both curves, and the searches for lower electronic states (144 atoms): 166 s on one H100.", "HISS relaxation of the perfect supercell, and band edges in the primitive cell, in our DFT code (144 atoms): 24 s on one H200.", "r²SCAN in our DFT code: both charges' relaxations, the points of both curves, and the searches for lower electronic states (144 atoms): 511 s on 32 vCPUs (AMD EPYC 9755).", "r²SCAN relaxation of the perfect supercell, and band edges in the primitive cell, in our DFT code (144 atoms): 10 s on 32 vCPUs (AMD EPYC)."]}